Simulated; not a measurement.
{"formula": "HoMg2Cu9", "space_group": "P6_3/mmc", "property": "orbital make-up of the electronic states", "method": {"name": "r²SCAN, with Löwdin's projections of the states", "program": "our DFT code", "known_error": "In our tests on 61 crystals, our DFT code and VASP agreed within 0.05 eV on a centre and 1 point on a share nine times in ten, but another choice of orbitals often changes a share by 10 to 60% of itself, and typically moves a centre by 0.1 eV, or by 0.3 for an early metal's d and 0.7 for a metal's p."}, "notes": ["Our DFT code projects the states on free atoms' orbitals, made orthogonal by Löwdin's method, and our own script averages over energy, so counts and shares are approximate.", "A shell's centre is the mean energy of the middle 80% of its filled states, over all its element's atoms, and its marks are the means around their 10% and 90% points. Its count includes its share of the bonds, so a formally empty shell has one too.", "Energies are from the Fermi level, and states are counted down to −12 eV, or −17 for Ho 5d. A shell may have gaps between its marks, so its centre is a mean and needn't be a level. Weight in a distant band can pull a mark far out, and the centre too.", "Densities of states are of both spins, and are converged to about 5%, except beside narrow peaks and in dips. Those at the Fermi level are averaged over about 0.1 eV, so beside a steep edge they take in its tail.", "The d shell of Ho is wide enough to take in part of the neighbours' states, so its weight in the filled states and at the Fermi level can be too high.", "The remaining notes are on the crystal's structure and ground state.", "Ho is calculated as trivalent, with its 4f electrons held in the core, so their moment and levels are left out. Its PAW file is pslibrary's, regenerated with an added f projector that was set by agreement with VASP."], "caution": "Some of these results are doubtful; see the notes after them.", "structure": {"cell": {"a": 4.948, "c": 16.015}, "sites": [["Ho", "2c", "1/3", "2/3", 0.25], ["Mg", "4f", "1/3", "2/3", 0.0326], ["Cu", "2a", 0, 0, 0], ["Cu", "2b", 0, 0, 0.25], ["Cu", "2d", "1/3", "2/3", 0.75], ["Cu", "12k", 0.1678, 0.3356, 0.6236]], "relaxed_in": "r²SCAN", "starting_structure": "a calculated one from the Materials Project"}, "values": {"filled_shells": {"Ho 5d": {"electrons_per_atom": 2.5, "centre_eV": -2.87, "lower_mark_eV": -5.7, "upper_mark_eV": -0.2}, "Cu 3d": {"electrons_per_atom": 9.8, "centre_eV": -3.22, "lower_mark_eV": -4.5, "upper_mark_eV": -2.1}}, "states_at_the_fermi_level_per_eV_per_atom": 0.38, "mean_states_per_eV_per_atom_in_ranges_from_the_fermi_level": {"−1.5 to 0 eV": 0.37, "−0.3 to 0 eV": 0.43, "0 to 0.3 eV": 0.43, "0 to 1.5 eV": 0.36}, "shares_at_the_fermi_level_percent": {"Ho 5d": 20, "Cu 3d": 20, "the rest": 60}, "states_at_the_fermi_level_per_eV_per_atom_of_its_element": {"Ho 5d": 0.91, "Cu 3d": 0.1}}, "ground_state": {"method": "r²SCAN", "program": "our DFT code", "energy_above_hull_meV_per_atom": 0, "magnetic_order_without_4f_moments": "none"}, "notes_on_the_results": {"notes": ["Within 1.5 eV of the Fermi level the density of states, per eV and atom and averaged over about 0.1 eV, is highest (0.49) at +0.20 eV. Within 1.5 eV of the Fermi level it is lowest (0.18) at the upper end of that range.", "The rest of the states lies in shells that aren't named, such as most elements' outer s, or in no orbital, as between the atoms. At the Fermi level it is so large that the named shells are a poor description. Most metals' empty p shells aren't projected on, so their neighbours' counts and shares take in part of that weight."]}, "run_times": {"this_property": ["Our DFT code, r²SCAN single point with density of states (24 atoms, 192 k-points, 900-point k-mesh for the density of states): 1.7 min on 16 vCPUs (Intel Xeon)."]}}